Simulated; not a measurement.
{"formula": "VNiPd4", "space_group": "C2/m", "property": "orbital make-up of the electronic states", "method": {"name": "r²SCAN, with Löwdin's projections of the states", "program": "our DFT code", "known_error": "In our tests on 61 crystals, our DFT code and VASP agreed within 0.05 eV on a centre and 1 point on a share nine times in ten, but another choice of orbitals often changes a share by 10 to 60% of itself, and typically moves a centre by 0.1 eV, or by 0.3 for an early metal's d and 0.7 for a metal's p."}, "notes": ["Our DFT code projects the states on free atoms' orbitals, made orthogonal by Löwdin's method, and our own script averages over energy, so counts and shares are approximate.", "A shell's centre is the mean energy of the middle 80% of its filled states, over all its element's atoms, and its marks are the means around their 10% and 90% points. Its count includes its share of the bonds, so a formally empty shell has one too.", "Energies are from the Fermi level, and states are counted down to −12 eV, or −17 for V 3d. A shell may have gaps between its marks, so its centre is a mean and needn't be a level. Weight in a distant band can pull a mark far out, and the centre too.", "Densities of states are of both spins, and are converged to about 5%, except beside narrow peaks and in dips. Those at the Fermi level are averaged over about 0.1 eV, so beside a steep edge they take in its tail.", "The rest of the states lies in shells that aren't named, such as most elements' outer s, or in no orbital, as between the atoms. Most metals' empty p shells aren't projected on, so their neighbours' counts and shares take in part of that weight.", "The remaining notes are on the crystal's structure and ground state.", "r²SCAN can give a metal moments that are too large, or that the real one lacks, and can choose the wrong order."], "structure": {"cell": {"a": 4.622, "b": 8.304, "c": 4.61, "beta": 107.68}, "sites": [["V", "2a", 0, 0, 0], ["Ni", "2d", 0, 0.5, 0.5], ["Pd", "4g", 0, 0.3392, 0], ["Pd", "4h", 0, 0.1615, 0.5]], "relaxed_in": "r²SCAN", "starting_structure": "a calculated one from the Alexandria database"}, "values": {"filled_shells": {"V 3d": {"electrons_per_atom": 3.7, "centre_eV": -2.09, "lower_mark_eV": -4.8, "upper_mark_eV": -0.3}, "Ni 3d": {"electrons_per_atom": 8.7, "centre_eV": -1.84, "lower_mark_eV": -3.8, "upper_mark_eV": -0.6}, "Pd 4d": {"electrons_per_atom": 9.3, "centre_eV": -3.19, "lower_mark_eV": -5.1, "upper_mark_eV": -1.1}}, "states_at_the_fermi_level_per_eV_per_atom": 0.87, "mean_states_per_eV_per_atom_in_ranges_from_the_fermi_level": {"−1.5 to 0 eV": 1.35, "−0.3 to 0 eV": 0.87, "0 to 0.3 eV": 0.92, "0 to 1.5 eV": 0.74}, "shares_at_the_fermi_level_percent": {"Pd 4d": 34, "V 3d": 28, "Ni 3d": 25, "the rest": 13}, "states_at_the_fermi_level_per_eV_per_atom_of_its_element": {"V 3d": 1.48, "Ni 3d": 1.29, "Pd 4d": 0.44}}, "ground_state": {"method": "r²SCAN", "program": "our DFT code", "energy_above_hull_meV_per_atom": 63, "magnetic_order": "ferrimagnetic"}, "notes_on_the_results": {"notes": ["Within 1.5 eV of the Fermi level the density of states, per eV and atom and averaged over about 0.1 eV, is highest (2.01) at the lower end of that range. Within 1.5 eV of the Fermi level it is lowest (0.32) at +1.30 eV."]}, "run_times": {"this_property": ["Our DFT code, r²SCAN single point with density of states (6 atoms, 648 k-points, 4,335-point k-mesh for the density of states, spin-polarised): 76 s on 16 vCPUs (AMD EPYC)."]}}